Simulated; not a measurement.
{"formula": "KBrCl6", "space_group": "C2/m", "property": "refractive index and optical absorption", "method": {"name": "r²SCAN+rVV10 by independent particles, moved to HSE06's gap, without excitons, local fields, phonons or spin–orbit coupling", "program": "dft", "known_error": "In our tests on 54 crystals with direct gaps over 1.2 eV, it missed the refractive index measured below the gap by 3% on average, while Abbe numbers were about a quarter too high, and absorption near the edge was often only half the measured."}, "notes": ["Local fields, which are strong in a molecule or a molecular ion, would lower the index most along its bonds, and can halve the birefringence.", "The onsets share the error of HSE06's gap. In our tests on 150 semiconductors to which it gave 1 to 4 eV, HSE06 missed the measured gap by 0.3 eV on average, and was up to about 1 eV too narrow in ionic ones.", "Coordinates of k are in the reciprocal axes of the conventional cell.", "The remaining notes are on the crystal's structure and ground state.", "The gap of a halide in r²SCAN+rVV10 is typically 25 to 35% too narrow, by our tests."], "structure": {"cell": {"a": 7.789, "b": 11.472, "c": 5.577, "beta": 106.55}, "sites": [["K", "2a", 0, 0, 0], ["Br", "2d", 0, 0.5, 0.5], ["Cl", "4i", 0.2104, 0, 0.572], ["Cl", "8j", 0.1815, 0.3051, 0.8626]], "relaxed_in": "r²SCAN+rVV10", "starting_structure": "a calculated one from the Alexandria database"}, "values": {"refractive_index_at_long_wavelengths": 1.98, "electronic_permittivity": 3.91, "refractive_index_at_589_nm": 2.12, "refractive_index_at_589_nm_by_polarisation": {"at 7° from c": 1.94, "along b": 1.96, "nearly perpendicular to the bc plane": 2.42}, "birefringence_at_long_wavelengths": 0.376, "birefringence_at_589_nm": 0.481, "abbe_number": 8.1, "onset_of_direct_absorption_at_1_per_μm_eV": 3.21, "onset_above_band_gap_eV": 0.02, "onset_of_direct_absorption_at_10_per_μm_eV": 3.3, "direct_absorption_at_589_nm_per_μm": 0, "efficiency_of_an_ideal_solar_cell_0.5_μm_thick_by_direct_absorption_percent": 2.7}, "ground_state": {"method": "r²SCAN+rVV10", "program": "dft", "energy_above_hull_meV_per_atom": 45, "magnetic_order": "none"}, "notes_on_the_results": {"notes": ["Every transition is moved up by 1.03 eV, which makes the least direct gap 3.20 eV, as in HSE06. That is also its band gap, to within 0.02 eV.", "The transition across r²SCAN+rVV10's least direct gap, at a point near k = (0.46, 0, 0.26), is weak: its Kane energy 2|p|²/m is 0.42 eV, as a mean over polarisations. The first transition at that point whose mean Kane energy is 1 eV or more lies 0.82 eV higher. But absorption is strong just above that gap, so the transition across the least direct gap doesn't describe the edge.", "Some polarisation reaches 1 per μm at 3.20 eV, and at 3.54 eV all of them do, a spread of 0.34 eV. The first polarisation lies along b and the last at 32° from a, 90° apart.", "Up to 10 eV, the mean ε₂, smoothed by 0.1 eV, has peaks of 7.9 at 4.0 eV, 5.6 at 5.5 eV and 3.7 at 9.6 eV.", "Sunlight (AM1.5G) offers 1.1 mA/cm² above the band gap of 3.19 eV, of which a film 500 nm thick on a mirror, with no reflection at its front, absorbs 1.0. With only the radiative loss of a perfect absorber with that gap, a film's efficiency would be 2.7%."]}, "run_times": {"this_property": ["HSE06 single point with band energies (8 atoms, 45 k-points, bands at 7 k-points): 13 s on 16 vCPUs (Intel Xeon).", "r²SCAN+rVV10 single point with independent-particle optics (8 atoms, 80 k-points, 72 bands, k·p interpolation between the k-points): 36 s on 4 vCPUs (Intel Xeon).", "r²SCAN+rVV10 single point with independent-particle optics (8 atoms, 80 k-points, 1 k-point for the optics, 16 empty bands): 21 s on 4 vCPUs (Intel Xeon).", "Together these used 7.3 vCPU-minutes."]}}